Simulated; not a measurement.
{"formula": "Ru2HfSn", "space_group": "Fm-3m", "property": "relaxed structure and ground state", "method": {"name": "rev-vdW-DF2", "program": "VASP 6.6.1", "in_general": "The crystal is relaxed with density functional theory in VASP, a plane-wave PAW code, using rev-vdW-DF2, a nonlocal van der Waals functional, with spin. DFT starts from a learned potential's guess (PET-MAD or PET-OMat) where that lies near the starting structure, and from the starting structure too where the guess goes far. A few collinear magnetic orders are tried wherever a moment survives, and the relaxation keeps the starting symmetry unless such an order lowers it. All this is at 0 K, for perfectly ordered crystals, without zero-point energy, spin–orbit coupling or a Hubbard U. VASP gives the energies, forces and stresses, and our own optimiser moves the atoms and the cell, with the stress corrected for the finite cutoff."}, "structure": {"cell": {"a": 6.407}, "sites": [["Ru", "8c", 0.25, 0.25, 0.25], ["Hf", "4a", 0, 0, 0], ["Sn", "4b", 0.5, 0.5, 0.5]], "relaxed_in": "rev-vdW-DF2", "starting_structure": "a calculated one from the Materials Project", "before_relaxation": {"space_group": "Fm-3m", "cell": {"a": 6.402}, "sites": [["Ru", "8c", 0.25, 0.25, 0.25], ["Hf", "4a", 0, 0, 0], ["Sn", "4b", 0.5, 0.5, 0.5]]}}, "values": {"volume_Å3_per_atom": 16.44, "density_g_per_cm3": 12.61, "formation_energy_eV_per_atom": -0.608, "band_gap_eV": 0.0, "magnetic_order": "none"}, "notes_on_the_results": {"notes": ["Relaxed Ru₂HfSn: space group Fm-3m, 4 atoms in the primitive cell, 16.44 Å³ per atom, 12.61 g/cm³", "Neighbours: Ru has 4 Sn at 2.77 Å, 4 Hf at 2.77 Å and 6 Ru at 3.20 Å. Hf has 8 Ru at 2.77 Å and 6 Sn at 3.20 Å. Sn has 8 Ru at 2.77 Å and 6 Hf at 3.20 Å.", "Formation energy: −0.608 eV per atom, from hcp Ru (space group P6_3/mmc), hcp Hf (space group P6_3/mmc) and grey Sn (space group Fd-3m).", "Magnetism: no moments. No lower state came from starting with parallel spins.", "Band gap (rev-vdW-DF2): none, as the valence and conduction bands overlap, by at least 0.26 eV. The density of states at the Fermi level, averaged over about 0.1 eV, is 0.06 per eV per atom."]}, "run_times": {"this_calculation": ["The learned potential PET-MAD, first guess at the structure, which DFT may not use (4 atoms): 13 s on 4 vCPUs (AMD EPYC).", "VASP, rev-vdW-DF2 single point, 3 runs (4 atoms, light settings): from 23 s (7×7×7 k-mesh) to 46 s (7×7×7 k-mesh, spin-polarised) on 16 vCPUs (AMD EPYC), summing to 1.9 min.", "The learned potential PET-OMat, finite-difference Hessian to precondition DFT's relaxation, 2 runs (4 atoms): 10 to 11 s each on 4 vCPUs (AMD EPYC).", "VASP, rev-vdW-DF2 relaxation, 2 runs (4 atoms, 3 steps): 59 s (7×7×7 k-mesh) and 2.2 min (12×12×12 k-mesh) on 16 vCPUs (AMD EPYC).", "VASP, rev-vdW-DF2 single point with band energies (4 atoms, 9×9×9 k-mesh, bands at 259 k-points): 88 s on 16 vCPUs (AMD EPYC).", "Together these used 1.8 vCPU-hours."]}}